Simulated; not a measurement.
{"formula": "MnPt6Sb", "space_group": "P4/mmm", "property": "Bader charges", "method": {"name": "r²SCAN, with Bader's analysis of the density", "program": "our DFT code", "known_error": "In our tests on over 100 crystals, our DFT code's and VASP's mean charges of an element differed by 0.01 e in the median, and by about 0.3 e at most, in perchlorates, where our DFT code's match a calculation with all the electrons."}, "notes": ["Sites are numbered by element in the order of the structure's list, and are given only where an element's atoms differ by 0.05 e or more.", "A Bader charge is not an oxidation state: in a salt it's usually smaller, and in an alloy it also counts how the atoms share the space.", "Our own script averages the atoms' charges, and gives any maximum of the density on a bond between two like atoms of a non-metal or metalloid to those atoms.", "Electrons between the atoms, as in an electride, count as an atom's unless the density has a maximum there.", "The values leave out spin–orbit coupling.", "The remaining notes are on the crystal's structure and ground state.", "r²SCAN can give a metal moments that are too large, or that the real one lacks, and can choose the wrong order."], "values": {"mean_charges_e": {"Mn": 1.13, "Pt": -0.36, "Sb": 1.06}, "charges_of_unlike_sites_e": {"Pt1": -0.31, "Pt2": -0.41, "Pt3": -0.37}, "mean_basin_volumes_Å3": {"Mn": 9.7, "Pt": 17.0, "Sb": 14.9}}, "structure": {"cell": {"a": 3.97, "c": 8.013}, "sites": [["Mn", "1a", 0, 0, 0], ["Pt", "1c", 0.5, 0.5, 0], ["Pt", "1d", 0.5, 0.5, 0.5], ["Pt", "4i", 0, 0.5, 0.2407], ["Sb", "1b", 0, 0, 0.5]], "relaxed_in": "r²SCAN", "starting_structure": "a calculated one from the Alexandria database"}, "ground_state": {"method": "r²SCAN", "program": "our DFT code", "energy_above_hull_meV_per_atom": 35, "magnetic_order": "antiferromagnetic"}, "run_times": {"this_property": ["Our DFT code, r²SCAN single point with Bader charges (16 atoms, 324 k-points, spin-polarised): 29 s on 16 vCPUs (AMD EPYC)."]}}